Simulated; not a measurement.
{"formula": "Sr(NO3)2", "space_group": "Pa-3", "property": "the electronic and static permittivities, Born charges and optical vibrations at Γ", "method": {"name": "the dielectric response, starting from the crystal as relaxed in r²SCAN+D3", "program": "our DFT code", "run_in": "r²SCAN+D3", "as_run": ["Our DFT code calculated the response to a field and the vibrations at Γ by perturbation theory in r²SCAN+D3, for the relaxed crystal."], "by_quantity": ["birefringence: r²SCAN+D3, of the electrons alone, at long wavelengths; in size", "refractive index: r²SCAN+D3, of the electrons alone, at long wavelengths"], "in_general": "Perturbation theory gives the electronic permittivity and, except in most magnets, the Born charges. Where it can't take the ground state's functional, another stands in. Harmonic vibrations give the ions' part. Against measurements, r²SCAN's electronic permittivity was typically 5% off (HSE06's 2%), at worst 31% high or 66% low, and the top frequency 3%. Across 120 crystals, r²SCAN's static permittivity was typically 4% off below 20, and 21% above. Our DFT code gives the electrons' response and force constants. A repeat uses VASP. Our own scripts take slopes where runs give only forces or Berry phases, impose symmetry and sum rules, find the modes, and apply Gonze and Lee's formulas."}, "notes": ["Our DFT code calculated the response to a field and the vibrations at Γ by perturbation theory in r²SCAN+D3, for the relaxed crystal."], "structure": {"cell": {"a": 7.727}, "sites": [["Sr", "4a", 0, 0, 0], ["N", "8c", 0.3421, 0.3421, 0.3421], ["O", "24d", 0.0258, 0.7288, 0.7809]], "relaxed_in": "r²SCAN+D3", "starting_structure": "a measured one from the Crystallography Open Database"}, "values": {"electronic_permittivity": 2.5, "static_permittivity": 5.5, "refractive_index": 1.58, "birefringence": 0, "lowest_optical_vibration_at_Γ_in_cm⁻¹": 64, "highest_vibration_at_Γ_without_the_longitudinal_shift_in_cm⁻¹": 1463, "highest_vibration_at_Γ_with_the_longitudinal_shift_in_cm⁻¹": 1483}, "notes_on_the_results": {"notes": ["Electronic permittivity ε∞, with the ions held: 2.50. Well below the gap and above the vibrations, the mean gives a refractive index of 1.580.", "Born charges in e, as means over directions: Sr +2.48 (principal values +2.09, +2.68 and +2.68), N +1.95 (principal values +0.23, +2.81 and +2.81), O −1.06 (principal values −1.86, −0.99 and −0.34).", "Static permittivity, with the ions free and the cell held: 5.49. Of the 2.99 that the ions add to the mean, 1.32 comes from the vibration at 168 cm⁻¹ (kinetic energy 51% O, 37% Sr and 12% N), 0.76 from that at 115 cm⁻¹ (56% O, 32% Sr and 12% N) and 0.36 from that at 118 cm⁻¹ (55% O and 43% Sr). The lowest vibration that adds 0.1 or more is at 64 cm⁻¹ (51% O and 39% Sr), and adds 0.11. The polar vibrations' mean frequency, weighted by what each adds and taken over inverse squares, is 135 cm⁻¹.", "Optical vibrations at Γ, without the longitudinal shift, run from 64 to 1463 cm⁻¹, and number 105. The lowest one's kinetic energy is 51% O and 39% Sr, and the highest one's 71% N and 29% O. With the field that a long polar wave brings, the highest frequency in any direction is 1483 cm⁻¹."]}, "run_times": {"this_calculation": ["Our DFT code, r²SCAN+D3 DFPT Γ-point phonons, permittivity and Born charges with their ground state (36 atoms, 3×3×3 k-mesh): 3.5 min on 16 vCPUs (AMD EPYC)."]}}